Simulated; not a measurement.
{"material": "amorphous Zn₃₈Ga₃₇In₂₅ oxide", "family": "amorphous oxide semiconductors", "design": {"base": "Zn", "second": "Ga", "second_percent": 37, "third": "In", "third_percent": 25, "fourth": null, "fourth_percent": 0}, "nominal_atomic_percent": {"Ga": 16.02, "In": 10.82, "O": 56.71, "Zn": 16.45}, "method": "One cell of this glass, which learned potentials quenched from the melt and DFT then relaxed. One cell's values scatter about the glass's. Springs kept the hot anions from pairing. So fast a quench leaves more disorder than a real glass has, and the composition may really crystallise or unmix. VASP then calculated the cells in r²SCAN+rVV10 at one k-point, without spin. A cell counts as relaxed if no force is over 0.15 eV/Å. A learned potential proposes how the ions follow a strain or a field, and directions in which it slides are pinned. That can leave one cell's modulus a fifth too high. The moduli are Voigt's averages, an upper bound. Neighbours are counted within 1.32 times the cation's usual distance to its three nearest anions, and their means are over the cations. The mean bond length averages each kind of bond's median. The formation energy is from the elements' crystals and molecules, whose runs had their own cutoff and k-meshes, with no correction. The electrons' responses are plain r²SCAN's. ε∞ is from our DFT code, by perturbation theory on a 3×3×3 mesh, with the cells as VASP had relaxed them. The ions' part of κ is VASP's, with Born charges from a finite field at one k-point. The spectrum is VASP's, of independent electrons on a 3×3×3 mesh, with the empty bands raised by HSE06's shift. Tauc's line is fitted where α is 30,000 to 200,000 per cm, and no gap is given where it ends well below the cells' lowest transitions. The index is at 633 nm, from our DFT code's ε∞, with that spectrum's dispersion.", "check_against_measurements": {"summary": "Against measurements on dense films and bulk glasses of oxides and oxynitrides, this method's mean error, and its root-mean-square error in a change, were: density 1% low and 5% (45 cases); Young's modulus 18% low and 21% (29 cases); index 1% high and 3% (34 cases); dielectric constant κ 3% low and 37% (76 cases); Tauc gap 13% low and 23% (31 cases, and 1 with no value). Over amorphous materials of all sorts, they were 1% high and 2% for 50 bond lengths, and 1% high and 13% for 53 coordination numbers. No formation energy or thermal conductivity was compared. Those cases had ε∞ from VASP's finite field at one k-point, so the index and κ with our DFT code's ε∞ haven't been compared with measurements.", "properties": {"density": {"bar": "met", "least_change_taken_as_resolved": "12%"}, "Young's modulus": {"bar": "missed, with an error in a change of 21% (23% among films), against a bar of 11% and 64% for predicting no change", "least_change_taken_as_resolved": "26%"}, "refractive index": {"bar": "missed, with an error in a change of 4.1% among films, against a bar of 3.5% and 19% for predicting no change", "least_change_taken_as_resolved": "7%"}, "dielectric constant κ": {"bar": "missed, with an error in a change of 37% (45% among films), against a bar of 15% and 90% for predicting no change", "least_change_taken_as_resolved": "57%"}, "mean bond length": {"bar": "missed, with an error in a change of 2.7% among films, against a bar of 2% and 22% for predicting no change", "least_change_taken_as_resolved": "4%"}, "mean coordination number": {"bar": "missed, with an error in a change of 13% (15% among films), against a bar of 10% and 69% for predicting no change", "least_change_taken_as_resolved": "17%"}}}, "atoms_in_the_cell": {"Ga": 15, "In": 11, "O": 55, "Zn": 16}, "density_g_per_cm3": 5.737, "youngs_modulus_gpa": 99.102, "mean_coordination": 4.619, "mean_bond_length_angstrom": 2.003, "formation_energy_ev_per_atom": -1.785, "static_dielectric_constant": 12.372, "refractive_index": 2.051, "bulk_modulus_gpa": 88.741, "shear_modulus_gpa": 37.714, "electronic_dielectric_constant": 4.005, "hse06_gap_between_levels_at_gamma_ev": 2.638, "failures": [], "structure_from_the_learned_potential": {"cubic_cell_side_angstrom": 10.742, "positions_angstrom": {"Ga": [[3.566, 10.549, 10.464], [8.873, 1.824, 3.607], [1.522, 4.826, 0.343], [5.355, 9.969, 3.558], [4.893, 10.169, 6.856], [3.671, 7.224, 7.809], [7.773, 0.878, 6.351], [9.037, 4.168, 6.191], [4.264, 2.959, 9.866], [9.78, 1.817, 8.291], [9.207, 2.367, 0.333], [2.138, 1.049, 7.952], [7.856, 10.607, 1.322], [8.264, 5.287, 0.883], [6.608, 4.066, 4.204]], "In": [[5.033, 5.192, 1.035], [1.699, 6.941, 2.893], [10.051, 7.811, 1.053], [6.658, 0.55, 9.16], [5.975, 5.418, 7.162], [9.82, 5.655, 8.705], [10.049, 9.661, 3.985], [4.284, 2.637, 6.672], [4.703, 6.683, 3.942], [5.968, 8.186, 9.932], [1.689, 5.108, 5.576]], "O": [[4.211, 8.945, 0.17], [2.111, 10.453, 9.235], [10.065, 3.001, 4.422], [4.699, 1.094, 9.872], [6.361, 6.856, 0.705], [2.917, 2.686, 8.51], [3.543, 9.697, 3.762], [0.682, 0.563, 3.868], [4.545, 2.939, 1.081], [6.117, 1.2, 7.129], [8.838, 8.008, 4.986], [8.593, 0.23, 8.034], [6.008, 8.228, 3.414], [0.729, 4.626, 9.457], [6.01, 10.032, 5.347], [3.609, 6.585, 1.953], [5.569, 3.907, 5.719], [0.527, 1.438, 7.21], [1.556, 3.708, 1.79], [5.723, 6.896, 5.771], [8.7, 9.171, 2.201], [5.653, 5.081, 3.053], [1.112, 6.555, 0.886], [5.222, 6.687, 8.665], [5.425, 3.621, 8.538], [0.725, 8.749, 2.498], [10.603, 9.261, 10.409], [6.841, 4.243, 0.351], [7.171, 2.578, 3.328], [3.167, 5.556, 7.087], [10.088, 7.854, 8.217], [3.484, 0.692, 6.704], [0.683, 8.804, 5.392], [3.61, 8.756, 6.843], [3.342, 4.697, 10.379], [8.073, 4.963, 4.86], [7.991, 5.103, 7.673], [10.447, 1.417, 10.052], [0.377, 5.625, 3.884], [2.433, 0.516, 1.121], [8.597, 0.382, 4.778], [6.164, 0.154, 2.189], [9.467, 3.907, 1.339], [8.757, 6.461, 2.267], [7.573, 9.584, 10.415], [9.006, 3.248, 9.332], [9.025, 6.473, 10.414], [8.721, 2.469, 6.763], [2.385, 3.157, 5.532], [9.223, 1.118, 1.918], [10.534, 5.234, 6.661], [2.413, 7.326, 9.169], [5.824, 9.554, 8.34], [7.459, 1.486, 0.149], [2.764, 6.803, 4.671]], "Zn": [[9.252, 6.288, 4.113], [1.066, 8.609, 8.986], [9.083, 9.356, 9.122], [2.559, 8.849, 5.269], [2.798, 2.346, 1.619], [1.994, 10.36, 2.875], [10.183, 7.823, 6.373], [6.237, 2.15, 1.631], [0.873, 1.897, 5.248], [10.689, 3.97, 2.859], [3.012, 7.409, 0.255], [0.756, 0.145, 0.137], [7.278, 7.765, 2.124], [2.37, 4.643, 8.521], [6.956, 8.274, 5.277], [7.223, 3.801, 9.176]]}}, "structure_relaxed_by_dft": {"cubic_cell_side_angstrom": 10.702, "positions_angstrom": {"Ga": [[3.555, 10.483, 10.428], [8.892, 1.802, 3.603], [1.46, 4.786, 0.353], [5.366, 9.961, 3.565], [4.873, 10.156, 6.846], [3.686, 7.183, 7.753], [7.692, 0.841, 6.302], [9.025, 4.14, 6.123], [4.232, 2.946, 9.838], [9.722, 1.804, 8.234], [9.209, 2.383, 0.318], [2.112, 1.041, 7.928], [7.851, 10.584, 1.312], [8.173, 5.307, 0.865], [6.584, 4.032, 4.183]], "In": [[4.988, 5.167, 1.039], [1.695, 6.935, 2.882], [9.999, 7.8, 1.041], [6.639, 0.535, 9.134], [5.967, 5.39, 7.132], [9.768, 5.642, 8.677], [10.011, 9.594, 4.026], [4.251, 2.645, 6.659], [4.687, 6.661, 3.943], [5.971, 8.129, 9.905], [1.709, 5.091, 5.531]], "O": [[4.19, 8.861, 0.152], [2.104, 10.384, 9.19], [10.022, 3.038, 4.453], [4.691, 1.081, 9.845], [6.365, 6.792, 0.725], [2.882, 2.679, 8.491], [3.546, 9.711, 3.78], [0.65, 0.57, 3.862], [4.514, 2.927, 1.1], [6.056, 1.214, 7.133], [8.813, 7.971, 5.001], [8.54, 0.214, 7.992], [5.986, 8.205, 3.434], [0.7, 4.597, 9.407], [6.046, 10.035, 5.358], [3.593, 6.571, 1.951], [5.545, 3.885, 5.695], [0.514, 1.441, 7.158], [1.531, 3.679, 1.815], [5.662, 6.903, 5.794], [8.682, 9.155, 2.218], [5.61, 5.051, 3.048], [1.082, 6.533, 0.881], [5.212, 6.631, 8.661], [5.389, 3.619, 8.509], [0.722, 8.734, 2.496], [10.562, 9.223, 10.356], [6.785, 4.185, 0.361], [7.186, 2.557, 3.31], [3.197, 5.496, 7.033], [10.06, 7.814, 8.163], [3.443, 0.698, 6.652], [0.686, 8.725, 5.402], [3.594, 8.744, 6.836], [3.298, 4.689, 10.362], [8.011, 4.983, 4.85], [7.979, 5.09, 7.626], [10.447, 1.429, 9.987], [0.377, 5.629, 3.87], [2.426, 0.503, 1.124], [8.58, 0.36, 4.753], [6.157, 0.169, 2.174], [9.442, 3.947, 1.304], [8.724, 6.457, 2.25], [7.561, 9.523, 10.386], [8.977, 3.256, 9.28], [8.951, 6.488, 10.353], [8.641, 2.454, 6.72], [2.406, 3.153, 5.459], [9.245, 1.137, 1.893], [10.502, 5.3, 6.595], [2.38, 7.244, 9.084], [5.816, 9.496, 8.314], [7.459, 1.481, 0.135], [2.754, 6.79, 4.665]], "Zn": [[9.199, 6.274, 4.082], [1.071, 8.584, 8.91], [9.051, 9.292, 9.044], [2.549, 8.847, 5.262], [2.783, 2.326, 1.652], [1.98, 10.329, 2.873], [10.225, 7.557, 6.31], [6.241, 2.182, 1.602], [0.893, 1.896, 5.227], [10.616, 3.99, 2.855], [2.972, 7.335, 0.219], [0.739, 0.134, 0.159], [7.247, 7.777, 2.126], [2.361, 4.669, 8.503], [6.947, 8.233, 5.297], [7.189, 3.765, 9.126]]}}, "run_times": ["r²SCAN response to a field in our DFT code, 3 runs (97 atoms): 25 to 28 s each on one H100."]}